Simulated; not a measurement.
{"formula": "ThSe2Cl2", "space_group": "C2/m", "property": "relaxed structure and formation energy", "method": {"name": "r²SCAN+rVV10", "program": "our DFT code", "known_error": "On layered crystals in our tests, it missed measured formation enthalpies by 0.08 eV per atom and volumes by 1.9% on average. Its competing phases and elements may have used any of our builds. Put on one zero, their energies agreed within 0.13 meV per atom in nine of ten, but about one magnetic run in fifty ended in another state."}, "notes": ["The values with spin–orbit coupling rest on a further run, with no atom moved. All the others leave it out. In our tests on ThN and ThTe, the coupling raised the formation energy by 0.01 eV per atom in our DFT code, but by 0.06 and 0.03 in VASP.", "The hull is built from a list of measured and predicted phases of these elements, in the same method. Most of those were relaxed by a learned potential and then loosely by DFT, which in a few left the potential's cell as it was.", "In our tests the cohesive energies of Th to Cm missed by up to 1 eV per atom.", "A label such as Se1 counts that element's sites, in the structure's order.", "The formation energy is relative to fcc Th, trigonal Se and Cl₂ molecules.", "Our list of phases has no other structure of this formula, so none was compared.", "Thorium has no stable isotope, so this crystal is radioactive.", "The gap in r²SCAN+rVV10 is typically 20 to 30% too narrow, by our tests."], "caution": "Some of these results are doubtful; see the notes after them.", "structure": {"cell": {"a": 6.933, "b": 13.336, "c": 6.804, "beta": 110.84}, "sites": [["Th", "4g", 0, 0.1477, 0], ["Se", "4i", 0.1476, 0, 0.3514], ["Se", "4i", 0.3442, 0, 0.1292], ["Cl", "8j", 0.2759, 0.2875, 0.2512]], "relaxed_in": "r²SCAN+rVV10", "before_relaxation": {"source": "a calculated one from the Open Quantum Materials Database", "space_group": "C2/m", "cell": {"a": 7.064, "b": 13.387, "c": 7.36, "beta": 99.55}, "sites": [["Th", "4g", 0, 0.1488, 0], ["Se", "4i", 0.0805, 0, 0.3082], ["Se", "4i", 0.3125, 0, 0.1041], ["Cl", "8j", 0.2341, 0.2849, 0.2232]]}}, "values": {"formation_energy_eV_per_atom": -1.894, "energy_above_hull_meV_per_atom": 31, "cohesive_energy_eV_per_atom": 4.77, "band_gap_eV": 1.27, "gap_is_direct": false, "least_direct_gap_eV": 1.39, "density_g_per_cm3": 5.21, "volume_Å3_per_atom": 29.4, "magnetic_order": "none", "formation_energy_with_spin_orbit_eV_per_atom": -1.891, "band_gap_with_spin_orbit_eV": 1.26, "least_direct_gap_with_spin_orbit_eV": 1.37, "dimensions_of_bonding": 2, "is_polar": false, "nearest_neighbours_Å": {"Se–Se": 2.37, "Th–Cl": 2.78}, "neighbours": {"Th": "4 Cl (2 at 2.78 and 2 at 2.82 Å) and 4 Se at 2.98 Å", "Se1": "1 Se at 2.37 Å and 2 Th at 2.98 Å", "Se2": "1 Se at 2.37 Å and 2 Th at 2.98 Å", "Cl": "2 Th at 2.78 and 2.82 Å (104° apart)"}, "shortest_distances_of_other_pairs_Å": {"Th–Th": 3.94}, "lowest_mixture_of_other_formulas": [{"formula": "ThCl4", "space_group": "I4_1/a", "share_of_atoms": 0.5, "formation_energy_eV_per_atom": -2.589, "structure_is_from": "the Materials Project"}, {"formula": "Th2Se5", "space_group": "Pbcn", "share_of_atoms": 0.35, "formation_energy_eV_per_atom": -1.8, "structure_is_from": "the Materials Project"}, {"formula": "Se", "share_of_atoms": 0.15}], "energy_above_that_mixture_meV_per_atom": 31}, "notes_on_the_results": {"notes": ["DFT reaches this structure both by itself and after a learned potential has taken the relaxation's first steps. No distortion of lower symmetry was looked for, except any that an order of spins or orbitals brings, so the crystal may be unstable against one.", "The crystal's relaxation moved far from the starting structure.", "Through its 4 Se and 4 Cl, Th shares a face with 1 Th, and edges with 2 Th.", "The strongest bonds, judged by their lengths, form layers, and the shortest contact between those is Se–Se at 3.35 Å.", "No moments survive from a start with parallel spins.", "The band gap is indirect, from a point near k = (0.19, 0, −0.19) to a point near k = (0.5, 0, −0.5). The least direct gap lies at a point near k = (0.5, 0, −0.5). Here k is in the reciprocal axes of the conventional cell."]}, "run_times": {"relaxation_and_ground_state": ["The learned potential PET-MAD, first guess at the structure, which DFT may not use (10 atoms): 12 s on 4 vCPUs (AMD EPYC).", "Our DFT code, r²SCAN+rVV10 single point, 3 runs (10 atoms): from 7 s (3×3×3 k-mesh) to 33 s (40 k-points, spin-polarised) on 4 vCPUs, summing to 70 s.", "Our DFT code, r²SCAN+rVV10 relaxation, 4 runs (10 atoms): from 7 s (36 k-points, 6 steps) to 11 s (135 k-points, 2 steps) on 16 vCPUs (AMD EPYC), summing to 35 s.", "Our DFT code, r²SCAN+rVV10 relaxation (10 atoms, 3×3×3 k-mesh, 2 steps): 8 s on 4 vCPUs (AMD EPYC).", "Our DFT code, r²SCAN+rVV10 single point with band energies, 2 runs (10 atoms, 36 k-points): 9 s (bands at 81 k-points) and 17 s (bands at 55 k-points) on 16 vCPUs.", "Our DFT code, r²SCAN+rVV10 single point with band energies (10 atoms, 36 k-points, bands at 15 k-points): 15 s on 4 vCPUs (Intel Xeon).", "Our DFT code, r²SCAN+rVV10+SOC single point with band energies (10 atoms, 3×3×3 k-mesh, bands at 12 k-points): 18 s on 16 vCPUs (Intel Xeon).", "Together these used 28 vCPU-minutes."]}}